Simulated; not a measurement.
{"material": "amorphous SiO₂/largely crystalline HfO₂ with an oxide layer of La", "family": "dipole layers between amorphous silica and largely crystalline hafnia", "design": {"dopant": "La", "codopant": null, "share": 50}, "added_cations_1e14_per_cm2": {"La": 7.26}, "method": "Learned potentials made this structure. NEP89 quenched the two films, and PET-MAD relaxed them, and then, with every mass set to 25 u, melted the middle of the stack at 5000 K, held it at 3200 K for 4.5 ps, cooled it to 1400 K in 9 ps and then to 100 K, and relaxed it. r²SCAN at 500 eV (PAW, Γ point, dipole correction) then relaxed it for up to 12 steps, towards 0.12 eV/Å. Atoms tagged 0 stayed where the potentials put them, and those tagged 2 moved as one body. The undoped stacks' and crystalline oxides' values were calculated beforehand in the DFT code, with the same PAW files. A threshold shift is the vacuum step of a blank, which is the same stack with a layer of HfO₂, less this stack's.", "check_against_measurements": "This method missed its check: for six elements, differences between mean shifts were 0.32 V off, where 0.25 was allowed and predicting no change gives 0.44. That supports a large change's direction, and not its size. The other quantities are unchecked.", "limits": "There is no silicon channel, gate metal or fixed charge, and the layer was put at the interface by hand. The potentials have no explicit long-range electrostatics. PET-MAD's energies favour large dipoles more than r²SCAN's do, so it probably exaggerates differences between layers. The slab's free faces can set its gap. The melt's height is fixed by an assumed volume for each oxide, which the added thickness mostly repeats.", "note": "This is one small glass. Its step scatters from glass to glass by 0.6 to 1.2 V, depending on the layer, so only the mean of many is a prediction. A state's shares are as the DFT code divides it among the atoms, and another division would give other shares.", "zero_of_the_shifts": "The blank only adds HfO₂ to HfO₂, which should shift nothing, yet its vacuum step lies 0.26 ± 0.05 V from that of the stack with no layer, for an unknown cause. So the zero of these shifts is unsure by about that much, and those from the blank were mostly more negative than the measured ones.", "threshold_shift_of_all_cells_V": {"mean": -0.573, "standard_error": 0.06, "cells": 127, "mean_from_the_stack_with_no_layer": -0.309}, "r2SCAN": {"vacuum_step_hafnia_less_silica_eV": -2.272, "slab_gap_eV": 3.374, "highest_filled_state_shares": {"O": 0.94, "Si": 0.03, "Hf": 0.0, "La": 0.02}, "lowest_empty_state_shares": {"O": 0.24, "Si": 0.01, "Hf": 0.05, "La": 0.7}, "threshold_shift_V": 0.376, "largest_force_left_eV_per_angstrom": 0.046, "dopants": {"La": {"effective_coordination_number": 5.6, "oxygen_bond_angstrom": 2.444, "share_of_its_oxygens_on_Si": 0.67, "share_of_its_oxygens_on_Hf": 0.4}}, "Si_O_Si_bridges": 39, "oxygens_on_one_Si": 18, "O_O_bonds": 0}, "structure_from_the_learned_potentials": {"cell_angstrom": [10.5, 10.5, 30.0], "elements": "O O O O Si Si O Si Si Si Si O O Si O O O O Si O O O Si O O O Si Si O Si Si Si Si O O O O Si O O O Si O Si O O O O Si O O O O O O Si Si O Si O O O O O Si O O O O Si O O Hf O O O O O O O O O O O O O O Hf O Hf O Hf O O Hf O O O O O Hf Hf O Hf O O O O O Hf O Hf Hf Hf O Hf O Hf O Hf O O O O O O Hf Hf Hf O Hf O O O Hf Hf Hf O O O O Hf Hf O O La O O La O La O O O La La La O O La O O La O", "tags": "11100110101111110100100100100100010101110111101110000011010011101010010111211112112221122211221212112121222222211222121212121112221211212112111211111111111111111111", "positions_angstrom": [[1.542, 3.406, 10.758], [9.37, 8.613, 12.271], [2.232, 4.39, 13.092], [1.158, 9.436, 7.546], [10.282, 9.322, 8.352], [6.678, 5.762, 12.785], [3.673, 0.202, 13.127], [3.871, 9.848, 6.86], [0.66, 0.523, 17.181], [7.702, 5.45, 6.812], [3.95, 0.166, 9.793], [4.617, 8.239, 13.198], [0.997, 6.037, 11.129], [8.987, 7.803, 13.638], [2.418, 7.208, 15.003], [9.947, 0.693, 12.113], [6.388, 6.367, 6.613], [10.226, 3.301, 12.645], [8.786, 3.986, 9.205], [4.925, 8.612, 6.69], [10.204, 4.603, 9.43], [4.45, 1.598, 9.182], [5.206, 7.167, 7.374], [5.609, 3.059, 11.951], [5.641, 7.363, 8.938], [8.546, 9.056, 5.772], [3.002, 6.041, 15.982], [4.771, 2.083, 7.669], [7.656, 3.997, 6.078], [1.14, 4.857, 10.086], [1.164, 9.407, 5.934], [3.706, 4.853, 8.269], [9.131, 0.048, 6.176], [4.847, 4.933, 9.425], [3.899, 6.18, 7.333], [7.951, 3.388, 10.45], [9.299, 10.493, 7.805], [7.192, 3.212, 11.866], [2.607, 0.528, 10.648], [7.584, 6.998, 13.372], [9.624, 7.906, 7.892], [9.441, 1.945, 13.05], [4.463, 6.549, 16.526], [4.978, 9.718, 12.671], [1.342, 9.585, 12.327], [0.422, 7.996, 5.526], [1.887, 1.85, 12.844], [6.256, 6.152, 11.291], [5.107, 6.389, 10.156], [3.931, 3.467, 7.437], [6.352, 2.299, 7.536], [4.395, 0.877, 6.626], [0.125, 0.099, 5.469], [2.744, 9.601, 5.676], [10.244, 6.964, 14.169], [1.306, 3.337, 12.329], [9.46, 7.758, 6.256], [8.525, 8.736, 14.891], [7.792, 2.586, 6.883], [8.871, 6.288, 6.036], [7.858, 1.961, 12.688], [4.928, 10.0, 10.988], [3.779, 6.922, 10.835], [8.246, 1.367, 5.893], [2.338, 0.407, 12.221], [8.867, 2.793, 8.094], [9.908, 10.351, 16.488], [2.251, 5.004, 8.968], [7.91, 5.144, 8.418], [10.329, 9.706, 11.592], [3.472, 9.816, 8.448], [10.416, 9.496, 9.988], [1.829, 2.557, 19.154], [3.158, 5.945, 20.818], [1.43, 9.466, 24.528], [5.907, 7.676, 18.792], [0.41, 9.434, 20.711], [0.548, 0.54, 18.846], [8.409, 7.819, 18.792], [6.672, 5.967, 24.531], [5.687, 5.928, 20.53], [1.738, 6.016, 17.059], [1.744, 7.715, 22.712], [9.487, 9.47, 24.479], [9.484, 5.974, 24.486], [8.304, 0.665, 18.922], [0.391, 2.434, 20.55], [5.524, 0.718, 24.1], [4.274, 4.225, 22.518], [8.116, 5.971, 23.009], [3.118, 0.783, 18.878], [4.581, 7.676, 20.383], [4.274, 0.718, 22.513], [7.0, 4.22, 22.715], [7.163, 6.051, 18.956], [6.999, 0.719, 22.715], [5.745, 0.891, 18.657], [4.23, 5.978, 24.476], [0.413, 5.99, 20.537], [5.918, 4.174, 18.723], [5.528, 4.219, 24.103], [4.526, 0.793, 20.411], [6.998, 7.719, 22.718], [4.551, 4.231, 20.389], [1.747, 0.718, 22.711], [9.526, 0.719, 22.525], [9.486, 2.469, 24.48], [6.673, 9.469, 24.531], [1.745, 4.221, 22.706], [2.862, 9.467, 22.995], [4.231, 9.47, 24.468], [9.654, 0.643, 20.446], [1.881, 9.387, 19.305], [0.282, 0.717, 24.106], [9.526, 4.221, 22.526], [5.524, 7.718, 24.104], [3.113, 2.47, 20.834], [0.282, 4.218, 24.107], [6.385, 9.594, 16.86], [0.28, 7.716, 24.11], [0.608, 7.81, 18.734], [1.428, 5.964, 24.529], [8.358, 9.446, 20.833], [1.429, 2.471, 24.522], [7.696, 2.574, 16.962], [3.156, 9.518, 20.87], [7.166, 2.446, 19.094], [2.865, 5.969, 22.998], [8.114, 9.469, 23.007], [4.232, 2.47, 24.467], [9.776, 4.24, 20.415], [6.673, 2.469, 24.527], [8.381, 2.457, 20.822], [8.395, 5.987, 20.758], [8.116, 2.469, 23.006], [9.709, 7.739, 20.371], [2.863, 2.47, 22.993], [5.683, 2.489, 20.61], [8.506, 4.177, 18.849], [9.527, 7.716, 22.525], [5.005, 2.046, 15.609], [1.878, 5.979, 19.12], [7.019, 9.446, 18.929], [4.274, 7.717, 22.515], [9.516, 1.886, 14.659], [6.028, 7.716, 15.209], [6.183, 10.17, 13.662], [3.119, 7.748, 18.974], [7.736, 0.489, 15.33], [0.581, 4.201, 18.731], [9.592, 3.672, 16.705], [7.313, 5.832, 16.901], [3.125, 4.182, 18.89], [5.643, 9.531, 20.443], [2.42, 6.931, 12.598], [4.331, 0.347, 16.801], [5.605, 4.314, 16.41], [3.357, 4.517, 15.533], [5.557, 5.493, 13.935], [4.119, 3.096, 13.631], [7.667, 4.493, 12.772], [1.88, 9.896, 17.026], [0.381, 7.994, 16.166], [1.062, 2.097, 17.038]]}, "structure_after_r2SCAN": {"cell_angstrom": [10.5, 10.5, 30.0], "elements": "O O O O Si Si O Si Si Si Si O O Si O O O O Si O O O Si O O O Si Si O Si Si Si Si O O O O Si O O O Si O Si O O O O Si O O O O O O Si Si O Si O O O O O Si O O O O Si O O Hf O O O O O O O O O O O O O O Hf O Hf O Hf O O Hf O O O O O Hf Hf O Hf O O O O O Hf O Hf Hf Hf O Hf O Hf O Hf O O O O O O Hf Hf Hf O Hf O O O Hf Hf Hf O O O O Hf Hf O O La O O La O La O O O La La La O O La O O La O", "tags": "11100110101111110100100100100100010101110111101110000011010011101010010111211112112221122211221212112121222222211222121212121112221211212112111211111111111111111111", "positions_angstrom": [[1.556, 3.437, 10.735], [9.281, 8.776, 12.201], [2.146, 4.487, 13.076], [1.158, 9.436, 7.546], [10.282, 9.322, 8.352], [6.72, 5.777, 12.721], [3.641, 0.274, 13.104], [3.871, 9.848, 6.86], [0.713, 0.629, 16.958], [7.702, 5.45, 6.812], [3.926, 0.183, 9.777], [4.583, 8.306, 13.162], [0.934, 6.064, 11.074], [8.987, 7.888, 13.533], [2.464, 7.281, 14.88], [9.956, 0.834, 11.965], [6.388, 6.367, 6.613], [10.175, 3.415, 12.536], [8.786, 3.986, 9.205], [4.925, 8.612, 6.69], [10.21, 4.591, 9.38], [4.45, 1.598, 9.182], [5.206, 7.167, 7.374], [5.608, 3.065, 11.873], [5.641, 7.363, 8.938], [8.546, 9.056, 5.772], [3.054, 6.116, 15.852], [4.771, 2.083, 7.669], [7.656, 3.997, 6.078], [1.121, 4.876, 10.05], [1.164, 9.407, 5.934], [3.706, 4.853, 8.269], [9.131, 0.048, 6.176], [4.855, 4.917, 9.416], [3.899, 6.18, 7.333], [7.983, 3.38, 10.458], [9.299, 10.493, 7.805], [7.183, 3.208, 11.842], [2.581, 0.564, 10.631], [7.631, 7.017, 13.277], [9.624, 7.906, 7.892], [9.456, 2.036, 12.96], [4.506, 6.615, 16.416], [4.941, 9.781, 12.635], [1.285, 9.686, 12.346], [0.422, 7.996, 5.526], [1.84, 1.928, 12.824], [6.33, 6.132, 11.216], [5.135, 6.367, 10.136], [3.931, 3.467, 7.437], [6.352, 2.299, 7.536], [4.395, 0.877, 6.626], [0.125, 0.099, 5.469], [2.744, 9.601, 5.676], [10.299, 7.089, 13.989], [1.264, 3.422, 12.293], [9.46, 7.758, 6.256], [8.515, 8.772, 14.811], [7.792, 2.586, 6.883], [8.871, 6.288, 6.036], [7.851, 1.97, 12.694], [4.9, 10.029, 10.97], [3.82, 6.874, 10.854], [8.246, 1.367, 5.893], [2.304, 0.487, 12.203], [8.867, 2.793, 8.094], [9.968, 10.439, 16.272], [2.251, 5.004, 8.968], [7.91, 5.144, 8.418], [10.308, 9.812, 11.541], [3.472, 9.816, 8.448], [10.456, 9.519, 9.969], [1.868, 2.673, 18.925], [3.195, 6.059, 20.608], [1.462, 9.576, 24.303], [5.955, 7.778, 18.593], [0.447, 9.549, 20.503], [0.566, 0.636, 18.617], [8.454, 7.925, 18.581], [6.705, 6.078, 24.306], [5.72, 6.04, 20.33], [1.769, 6.092, 16.897], [1.777, 7.826, 22.487], [9.52, 9.581, 24.254], [9.517, 6.086, 24.261], [8.338, 0.78, 18.701], [0.426, 2.53, 20.32], [5.558, 0.829, 23.875], [4.307, 4.336, 22.293], [8.149, 6.082, 22.784], [3.139, 0.887, 18.667], [4.619, 7.791, 20.16], [4.307, 0.829, 22.288], [7.033, 4.331, 22.49], [7.206, 6.151, 18.759], [7.032, 0.83, 22.49], [5.77, 1.02, 18.454], [4.263, 6.088, 24.252], [0.443, 6.094, 20.35], [5.956, 4.289, 18.532], [5.561, 4.33, 23.878], [4.553, 0.914, 20.185], [7.031, 7.83, 22.493], [4.588, 4.344, 20.172], [1.78, 0.829, 22.486], [9.559, 0.83, 22.3], [9.519, 2.58, 24.255], [6.706, 9.58, 24.306], [1.778, 4.332, 22.481], [2.895, 9.578, 22.77], [4.264, 9.581, 24.243], [9.689, 0.756, 20.216], [1.916, 9.502, 19.098], [0.315, 0.828, 23.881], [9.558, 4.332, 22.301], [5.557, 7.829, 23.879], [3.144, 2.581, 20.614], [0.315, 4.329, 23.882], [6.417, 9.702, 16.694], [0.312, 7.827, 23.885], [0.648, 7.904, 18.547], [1.461, 6.075, 24.304], [8.391, 9.554, 20.612], [1.462, 2.582, 24.298], [7.697, 2.684, 16.75], [3.19, 9.638, 20.654], [7.188, 2.552, 18.892], [2.898, 6.08, 22.773], [8.147, 9.58, 22.782], [4.264, 2.581, 24.242], [9.815, 4.34, 20.198], [6.706, 2.58, 24.302], [8.415, 2.561, 20.61], [8.427, 6.096, 20.541], [8.149, 2.58, 22.781], [9.748, 7.849, 20.154], [2.896, 2.581, 22.768], [5.719, 2.605, 20.418], [8.535, 4.267, 18.654], [9.56, 7.827, 22.3], [5.04, 2.146, 15.42], [1.907, 6.087, 18.936], [7.056, 9.548, 18.727], [4.307, 7.828, 22.29], [9.597, 1.99, 14.562], [6.056, 7.822, 15.077], [6.152, 10.225, 13.616], [3.156, 7.865, 18.767], [7.77, 0.593, 15.191], [0.612, 4.315, 18.528], [9.598, 3.805, 16.484], [7.434, 5.899, 16.714], [3.159, 4.292, 18.688], [5.67, 9.648, 20.223], [2.345, 7.031, 12.5], [4.352, 0.445, 16.572], [5.681, 4.403, 16.208], [3.4, 4.592, 15.408], [5.581, 5.551, 13.852], [4.07, 3.2, 13.498], [7.662, 4.475, 12.772], [1.93, 9.997, 16.818], [0.42, 8.084, 16.008], [1.135, 2.196, 16.821]]}, "run_times": ["melt and quench of 2 cells with the learned potential PET-MAD, 64 runs (164 atoms): 2,375 to 5,383 s each on 4 vCPUs (AMD EPYC, Intel Xeon).", "r²SCAN relaxation, 128 runs (164 atoms): 133 to 978 s each on 16 vCPUs (AMD EPYC, Intel Xeon).", "HSE06 single point, 4 runs (164 atoms): 462 to 799 s each on 16 vCPUs (AMD EPYC, Intel Xeon)."]}